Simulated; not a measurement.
{"formula": "SrCaO2", "space_group": "I4_1/amd", "property": "refractive index and optical absorption", "method": {"name": "r²SCAN by independent particles, moved to HSE06's gap, without excitons, local fields, phonons or spin–orbit coupling", "program": "dft", "known_error": "In our tests on 54 crystals with direct gaps over 1.2 eV, it missed the refractive index measured below the gap by 3% on average, while Abbe numbers were about a quarter too high, and absorption near the edge was often only half the measured."}, "notes": ["The onsets rest on HSE06's gap, which is too narrow in such oxides, and leave out excitons, which lower a real edge and so take back some of that error: little of it in MgO, and more than all of it in cubic Li₂O.", "The remaining notes are on the crystal's structure and ground state.", "The gap in r²SCAN is typically 20 to 30% too narrow, by our tests."], "caution": "The crystal's structure or ground state is in some doubt; see the notes after the results.", "structure": {"origin_choice": 2, "cell": {"a": 5, "c": 9.926}, "sites": [["Sr", "4a", 0, 0.75, 0.125], ["Ca", "4b", 0, 0.25, 0.375], ["O", "8e", 0, 0.25, 0.1351]], "relaxed_in": "r²SCAN", "starting_structure": "a calculated one from the Alexandria database"}, "values": {"refractive_index_at_long_wavelengths": 1.82, "electronic_permittivity": 3.32, "refractive_index_at_589_nm": 1.85, "birefringence_at_long_wavelengths": 0.001, "birefringence_at_589_nm": 0.001, "abbe_number": 39, "onset_of_direct_absorption_at_1_per_μm_eV": 5.08, "onset_above_band_gap_eV": 0.06, "onset_of_direct_absorption_at_10_per_μm_eV": 5.53, "direct_absorption_at_589_nm_per_μm": 0, "efficiency_of_an_ideal_solar_cell_0.5_μm_thick_by_direct_absorption_percent": 0.0}, "ground_state": {"method": "r²SCAN", "program": "dft", "energy_above_hull_meV_per_atom": 35, "magnetic_order": "none"}, "notes_on_the_results": {"notes": ["Every transition is moved up by 1.05 eV, which makes the least direct gap 5.02 eV, as in HSE06. That is also its band gap.", "The transition across r²SCAN's least direct gap, at Γ, is allowed: its Kane energy 2|p|²/m is 1.49 eV, as a mean over polarisations (2.2 across c and 0.00 along c). That is summed over the 5 transitions within about 0.03 eV of the lowest.", "Some polarisation reaches 1 per μm at 5.06 eV, and at 5.16 eV all of them do, a spread of 0.11 eV. By axis, it is first reached at 5.06 eV across c and 5.16 eV along c.", "Up to 12 eV, the mean ε₂, smoothed, has peaks of 4.4 at 9.8 eV and 5.3 at 11.1 eV.", "The remaining notes are on the crystal's structure and ground state.", "Another structure of this formula, one from Alexandria in space group R-3m, lies 6 meV per atom below the crystal."]}, "run_times": {"this_property": ["HSE06 single point with band energies (8 atoms, 75 k-points, bands at 2 k-points): 12 s on 16 vCPUs (AMD EPYC).", "r²SCAN single point with independent-particle optics, 2 runs (8 atoms, 128 k-points): 9 s (1 k-point for the optics, 36 empty bands) and 51 s (47 empty bands) on 4 vCPUs.", "Together these used 7.2 vCPU-minutes."]}}